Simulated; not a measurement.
{"formula": "Rb3ScU2S6", "space_group": "C2/m", "property": "plasma frequency and Fermi velocity", "method": {"name": "r²SCAN+rVV10", "program": "The DFT code and BoltzTraP2 26.3.1", "known_error": "In our tests on 28 metals, its plasma frequencies missed the measured ones by 13% in the median and were mostly too high, most of all in the magnets Fe and FeSn, at 1.7 and 2.6 times the measured."}, "notes": ["BoltzTraP2 interpolated the bands from 7939 irreducible k-points. The sums over the Fermi surface are at 300 K, without spin–orbit coupling. The plasma frequency is Drude's, unscreened. All electrons are taken to have one mean free path λ, which isn't calculated. Correlations that make electrons heavier are left out.", "In reality an actinide's 5f bands are much changed by spin–orbit coupling and by correlation, which are left out, so these figures are only a rough guide wherever those bands reach the Fermi level.", "These are the figures of the magnetic order that is given, and can change much with that order.", "The remaining notes are on the crystal's structure and ground state.", "A partly filled 5f shell has several states in r²SCAN, and a calculation can end in one that is up to 0.1 eV per atom above the lowest, with another gap and another ranking of the magnetic orders.", "The ground state's moments on uranium are the spins alone, without the orbital moments that spin–orbit coupling brings. The real moments on uranium, and their order, may be quite different, or they may vanish.", "r²SCAN puts the filled 5f levels of uranium too high and the empty ones too low, which can close a gap, and then makes its magnetic order unreliable.", "r²SCAN+rVV10 can give a metal moments that are too large, or that the real one lacks, and can choose the wrong order."], "caution": "Some of these results are doubtful; see the notes after them.", "values": {"plasma_frequency_eV": 0.48, "rms_fermi_velocity_1e5_m_per_s": 1.87, "resistivity_times_mean_free_path_1e-16_ohm_m2": 506, "lowest_plasma_frequency_eV": 0.25, "highest_plasma_frequency_eV": 0.56, "resistivity_times_mean_free_path_along_best_axis_1e-16_ohm_m2": 369, "resistivity_times_mean_free_path_along_worst_axis_1e-16_ohm_m2": null, "spin_polarisation_of_current_percent": 100}, "structure": {"cell": {"a": 7.015, "b": 12.134, "c": 7.975, "beta": 107.07}, "sites": [["Rb", "2a", 0, 0, 0], ["Rb", "4g", 0, 0.3311, 0], ["Sc", "2d", 0, 0.5, 0.5], ["U", "4h", 0, 0.1662, 0.5], ["S", "4i", 0.2488, 0, 0.6943], ["S", "8j", 0.2225, 0.3418, 0.6931]], "relaxed_in": "r²SCAN+rVV10", "starting_structure": "a calculated one from the Alexandria database"}, "ground_state": {"method": "r²SCAN+rVV10", "program": "dft", "energy_above_hull_meV_per_atom": 10, "magnetic_order": "ferromagnetic", "kind_of_order_is_decided_in_this_method": false}, "notes_on_the_results": {"notes": ["The plasma frequency is 0.56 eV along a, 0.56 along b and 0.25 normal to the ab plane, with a root mean square of 0.48.", "The resistivity times λ is 369 × 10⁻¹⁶ Ω m² along a, 372 along b and 1900 normal to the ab plane, with a harmonic mean of 506. A product of over 999 isn't given as a value, since it is only rough, and the k-mesh's noise can make it far too low.", "The mean plasma frequency is 0.48 eV for the majority spin and 0.00 eV for the minority spin, which add in squares. In these sums the two spins have 0.07 and 0.00 states per eV and atom. With one relaxation time, the current's spin polarisation is 100%, in favour of the majority spin.", "In this method it has few carriers, whose number rests on a slight overlap of the bands, so these figures are only rough.", "The remaining notes are on the crystal's structure and ground state.", "The magnetic order is undecided, since an order that lay near or below parallel spins in rougher runs has no final run on this structure.", "The ground state's bands, in r²SCAN+rVV10, touch or overlap only slightly, and that functional can close a real gap.", "Spin–orbit coupling takes the ground state's density of states at the Fermi level from 0.10 to 0.03 per eV per atom."]}, "run_times": {"this_property": ["r²SCAN+rVV10 single point with band energies, 22 runs (12 atoms, 294 k-points, spin-polarised): from 64 s (bands at 465 k-points) to 3.7 min (bands at 794 k-points) on 16 vCPUs, summing to 54 min.", "BoltzTraP2, band interpolation and Boltzmann transport, 4 runs (12 atoms, 11 bands): from 2 s (127 irreducible k-points) to 39 s (2,708 irreducible k-points) on 4 vCPUs (AMD EPYC), summing to 49 s.", "BoltzTraP2, band interpolation and Boltzmann transport (12 atoms, 11 bands, 7,939 irreducible k-points): 3.3 min on 32 vCPUs (AMD EPYC).", "Together these used 16 vCPU-hours."]}}